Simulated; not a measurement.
{"formula": "VRuAs", "space_group": "F-43m", "property": "orbital make-up of the electronic states", "method": {"name": "r²SCAN, with Löwdin's projections of the states", "program": "our DFT code", "known_error": "In our tests on 61 crystals, our DFT code and VASP agreed within 0.05 eV on a centre and 1 point on a share nine times in ten, but another choice of orbitals often changes a share by 10 to 60% of itself, and typically moves a centre by 0.1 eV, or by 0.3 for an early metal's d and 0.7 for a metal's p."}, "notes": ["Our DFT code projects the states on free atoms' orbitals, made orthogonal by Löwdin's method, and our own script averages over energy, so counts and shares are approximate.", "A shell's centre is the mean energy of the middle 80% of its filled states, over all its element's atoms, and its marks are the means around their 10% and 90% points. Its count includes its share of the bonds, so a formally empty shell has one too.", "Energies are from the valence-band top, and states are counted down to −12 eV, or −17 for V 3d, As 4s and As 4p. A shell may have gaps between its marks, so its centre is a mean and needn't be a level. Weight in a distant band can pull a mark far out, and the centre too.", "The shares of the highest filled and the lowest empty state are means over any states that are degenerate with them. Those within 0.3 eV can differ, since a flatter band nearby can outweigh that state.", "The rest of the states lies in shells that aren't named, such as most elements' outer s, or in no orbital, as between the atoms. Most metals' empty p shells aren't projected on, so their neighbours' counts and shares take in part of that weight."], "caution": "The crystal's structure or ground state is in some doubt; see the notes after the results.", "values": {"filled_shells": {"V 3d": {"electrons_per_atom": 3.8, "centre_eV": -1.65, "lower_mark_eV": -4.5, "upper_mark_eV": -0.5}, "Ru 4d": {"electrons_per_atom": 7.4, "centre_eV": -2.74, "lower_mark_eV": -5.0, "upper_mark_eV": -1.0}, "As 4s": {"electrons_per_atom": 1.6, "centre_eV": -11.77, "lower_mark_eV": -12.3, "upper_mark_eV": -8.2}, "As 4p": {"electrons_per_atom": 3.7, "centre_eV": -4.04, "lower_mark_eV": -5.7, "upper_mark_eV": -0.8}}, "shares_within_0.3_eV_of_the_valence_band_top_percent": {"Ru 4d": 41, "V 3d": 37, "As 4p": 16, "the rest": 7}, "shares_within_0.3_eV_of_the_conduction_band_bottom_percent": {"V 3d": 90, "As 4p": 4, "Ru 4d": 3, "As 4s": 1, "the rest": 3}, "shares_of_the_highest_filled_state_percent": {"Ru 4d": 46, "V 3d": 33, "As 4p": 15, "the rest": 7}, "shares_of_the_lowest_empty_state_percent": {"V 3d": 98, "the rest": 2}}, "structure": {"cell": {"a": 5.75}, "sites": [["V", "4a", 0, 0, 0], ["Ru", "4c", 0.25, 0.25, 0.25], ["As", "4b", 0.5, 0.5, 0.5]], "relaxed_in": "r²SCAN", "starting_structure": "a calculated one from the Open Quantum Materials Database"}, "ground_state": {"method": "r²SCAN", "program": "our DFT code", "energy_above_hull_meV_per_atom": 0, "magnetic_order": "none"}, "notes_on_the_results": {"notes": ["The remaining notes are on the crystal's structure and ground state.", "Learned potentials relaxed some other structures of this formula and put them higher, and DFT didn't calculate them, so one may still be lower.", "In r²SCAN, a gap as narrow as this crystal's is often half the real one, or less."]}, "run_times": {"this_property": ["Our DFT code, r²SCAN single point with density of states (3 atoms, 9×9×9 k-mesh, 17×17×17 k-mesh for the density of states): 8 s on 4 vCPUs (AMD EPYC)."]}}